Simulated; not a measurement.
{"formula": "Nb4V2In3C3", "space_group": "C2/c", "property": "relaxed structure and formation energy", "method": {"name": "r²SCAN", "program": "dft", "known_error": "On alloys and other crystals with few anions or none in our tests, it missed measured formation enthalpies by 0.05 eV per atom and volumes by 1.5% on average. Its competing phases and elements may have used any of our builds. Put on one zero, their energies agreed within 0.13 meV per atom in nine of ten, but about one magnetic run in fifty ended in another state."}, "notes": ["A learned potential took the relaxation's first steps, and DFT finished it. No distortion of lower symmetry was looked for, except any that an order of spins or orbitals brings, so the crystal may be unstable against one.", "The hull is built from a list of measured and predicted phases of these elements, in the same method. Most of those were relaxed by a learned potential and then loosely by DFT, which in a few left the potential's cell as it was.", "In our tests the cohesive energies of 22 transition metals missed by 0.4 eV per atom on average, and a compound carries its elements' errors in proportion.", "The states at the Fermi level are averaged over about 0.1 eV.", "A label such as Nb1 counts that element's sites, in the structure's order.", "Our list of phases has no other structure of this formula, so none was compared."], "values": {"formation_energy_eV_per_atom": -0.473, "energy_above_hull_meV_per_atom": 23, "cohesive_energy_eV_per_atom": 5.9, "band_gap_eV": 0.0, "states_at_fermi_level_per_eV_per_atom": 0.51, "unenhanced_sommerfeld_coefficient_mJ_per_K2_per_mol_of_atoms": 1.2, "density_g_per_cm3": 7.87, "volume_Å3_per_atom": 15.01, "magnetic_order": "none", "dimensions_of_bonding": 3, "is_polar": false, "nearest_neighbours_Å": {"V–C": 2.05, "Nb–C": 2.16, "Nb–In": 2.99}, "neighbours": {"Nb1 and Nb2": "3 C at 2.16 to 2.20 Å, 4 V at 2.89 to 3.14 Å, 5 Nb at 2.97 to 3.14 Å and 3 In at 2.99 to 3.00 Å", "V": "3 C (1 at 2.05, 1 at 2.06 and 1 at 2.10 Å), 1 V at 2.80 Å, 8 Nb (2 at 2.89, 4 at 3.13 and 2 at 3.14 Å) and 3 In (2 at 3.02 and 1 at 3.03 Å)", "In1 and In2": "4 Nb at 2.99 to 3.00 Å, 6 In at 3.01 to 3.19 Å and 2 V at 3.02 to 3.03 Å [anticuboctahedron]", "C1": "2 V at 2.10 Å and 4 Nb at 2.16 Å [CV₂Nb₄ octahedron, angles 85 to 95°]", "C2": "2 V at 2.05 and 2.06 Å and 4 Nb (2 at 2.16 and 2 at 2.20 Å) [CV₂Nb₄ octahedron, angles 85 to 96°]"}, "lowest_mixture_of_other_formulas": [{"formula": "Nb2InC", "space_group": "P6_3/mmc", "share_of_atoms": 0.667, "formation_energy_eV_per_atom": -0.525, "structure_is_from": "the Materials Project"}, {"formula": "V2InC", "space_group": "P6_3/mmc", "share_of_atoms": 0.333, "formation_energy_eV_per_atom": -0.438, "structure_is_from": "the Materials Project"}], "energy_above_that_mixture_meV_per_atom": 23}, "structure": {"cell": {"a": 9.39, "b": 5.417, "c": 14.507, "beta": 102.46}, "sites": [["Nb", "8f", 0.1113, 0.0822, 0.0832], ["Nb", "8f", 0.2217, 0.0837, 0.4167], ["V", "8f", 0.0584, 0.4165, 0.9245], ["In", "4e", 0, 0.9039, 0.25], ["In", "8f", 0.1601, 0.4231, 0.2495], ["C", "4c", 0.25, 0.25, 0], ["C", "8f", 0.0801, 0.2596, 0.5]], "relaxed_in": "r²SCAN", "before_relaxation": {"source": "a calculated one from the Open Quantum Materials Database", "space_group": "C2/c", "cell": {"a": 9.445, "b": 5.45, "c": 14.564, "beta": 102.56}, "sites": [["Nb", "8f", 0.1115, 0.0822, 0.0833], ["Nb", "8f", 0.2215, 0.0838, 0.4167], ["V", "8f", 0.0583, 0.4164, 0.9249], ["In", "4e", 0, 0.9036, 0.25], ["In", "8f", 0.1602, 0.4225, 0.2492], ["C", "4c", 0.25, 0.25, 0], ["C", "8f", 0.08, 0.2597, 0.5]]}}, "notes_on_the_results": {"notes": ["Through its 3 C, each Nb shares edges with 2 Nb and 1 V, and corners with 5 Nb (Nb–C–Nb 92 to 180°) and 4 V. Through its 3 C, V shares edges with 2 Nb and 1 V, and corners with 8 Nb and 1 V (V–C–V 180°). That count leaves out In.", "The formation energy is relative to bcc Nb, bcc V, tetragonal In and graphite.", "No lower state came from starting with parallel or opposed spins."]}, "run_times": {"relaxation_and_ground_state": ["The learned potential PET-OMat, first guess at the structure, which DFT may not use (24 atoms): 11 s on 4 vCPUs (AMD EPYC).", "r²SCAN single point, 13 runs: from 5 s (24 atoms, 98 k-points, light settings) to 2.0 min (48 atoms, 60 k-points, spin-polarised, light settings) on 16 vCPUs, summing to 7.2 min.", "r²SCAN relaxation (24 atoms, 120 k-points, 5 steps): 15 s on 16 vCPUs (AMD EPYC).", "r²SCAN single point with band energies (24 atoms, 144 k-points, bands at 164 k-points): 23 s on 16 vCPUs (AMD EPYC).", "Together these used 2.1 vCPU-hours."]}}